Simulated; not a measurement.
{"formula": "CrPd3Au2", "space_group": "Cmmm", "property": "magnetic ground state among collinear orders", "method": {"name": "r²SCAN", "program": "dft", "known_error": "On metals of V to Ni other than oxides and halides in our tests, it told rightly whether a magnet has a net moment or is an antiferromagnet in 82 of 96, made strong magnets' net moments 14% too large on average, and gave moments to 13 of 22 that have no magnetic order. Its competing phases and elements may have used any of our builds. Put on one zero, their energies agreed within 0.13 meV per atom in nine of ten, but about one magnetic run in fifty ended in another state."}, "notes": ["The moments are spins alone, and a site's is that within a sphere whose radius is about 0.4 of its atom's shortest bond.", "The values with spin–orbit coupling rest on a further run, with no atom moved and the spins started along c. All the others leave it out.", "r²SCAN puts the magnetic metals Cr, Fe and Co too low in energy beside many of their compounds, so one that has been made can seem unstable, most of all where that element is among its competing phases.", "Plain r²SCAN's moments in the antiferromagnetic metals that we tested were about right where the measured ones are large, but 1 to 2 μB too high where those are about 2 μB or less. Plain r²SCAN also gives moments, small or large, to many metals that have no magnetic order."], "caution": "Some of these results are doubtful; see the notes after them.", "values": {"magnetic_order": "antiferromagnetic", "kind_of_order_is_decided_in_this_method": true, "net_moment_μB_per_formula_unit": 0.0, "site_moments_μB": {"Cr": [3.53, -3.53]}, "with_spin_orbit": {"sizes_of_spin_moments_μB": {"Cr": 3.53}}, "without_it_on_the_same_k_points": {"sizes_of_spin_moments_μB": {"Cr": 3.54}}, "list_of_orders": [{"order": "the ground state's order (spins opposed in all of the Cr–Cr pairs at 3.85 Å, all at 4.05 Å and half at 6.37 Å)", "energy_meV_per_magnetic_atom": -29}, {"order": "parallel spins", "energy_meV_per_magnetic_atom": 0}, {"order": "spins opposed in none of the Cr–Cr pairs at 3.85 Å, all at 4.05 Å and half at 6.37 Å", "energy_meV_per_magnetic_atom": 27}, {"order": "spins opposed in all of the Cr–Cr pairs at 3.85 Å, none at 4.05 Å and none at 6.37 Å", "energy_meV_per_magnetic_atom": 30}]}, "structure": {"cell": {"a": 3.997, "b": 12.071, "c": 3.905}, "sites": [["Cr", "2a", 0, 0, 0], ["Pd", "2c", 0.5, 0, 0.5], ["Pd", "4j", 0, 0.1638, 0.5], ["Au", "4i", 0, 0.337, 0]], "relaxed_in": "r²SCAN", "starting_structure": "a guess, made by putting other elements into another crystal's structure, and relaxing or resizing it with learned potentials"}, "ground_state": {"method": "r²SCAN", "program": "dft", "energy_above_hull_meV_per_atom": 1}, "notes_on_the_results": {"notes": ["By their coarse meshes of k-points, the list's energies can be several meV off.", "Spins are opposed in all of the Cr–Cr pairs at 3.90 Å and in all at 4.00 Å. The spins form alternating (111) layers, 2.7 Å apart.", "This is the lowest state found from six collinear starts. The list's distances and energies, per Cr, are from rougher runs with fewer k-points, on the structure relaxed from parallel spins. With the two compared states relaxed and with the full k-points, this state lies 33 meV per Cr below parallel spins. The list leaves out further states, from +34 up."]}}